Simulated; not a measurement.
{"formula": "FeNi3", "space_group": "Pm-3m", "property": "the elastic constants, and the bulk, shear and Young's moduli", "method": {"name": "small strains, starting from the crystal as relaxed in BLYP", "program": "our DFT code", "run_in": "BLYP", "as_run": ["Our DFT code strained the relaxed crystal, in BLYP."], "in_general": "The cell is strained slightly along each independent direction, its atoms are relaxed, and the elastic constants are read from the stresses, in the ground state's own method and magnetic order. The moduli are Hill's means for a dense polycrystal at 0 K. They say how a perfect crystal gives at first, and nothing of when it yields or breaks. Our DFT code, VASP or ABINIT gives the forces and stresses, and our own scripts fit the constants to them. Outside our DFT code they also relax the atoms, and they correct VASP's stress for its cutoff."}, "notes": ["Our DFT code strained the relaxed crystal, in BLYP."], "structure": {"cell": {"a": 3.599}, "sites": [["Fe", "1a", 0, 0, 0], ["Ni", "3c", 0, 0.5, 0.5]], "relaxed_in": "BLYP", "starting_structure": "a measured one from the Crystallography Open Database"}, "values": {"bulk_modulus_in_GPa": 169, "shear_modulus_in_GPa": 77, "Young's_modulus_in_GPa": 200}, "notes_on_the_results": {"notes": ["Elastic constants in GPa (atoms relaxed under strains of about 2%): C₁₁ = 239, C₁₂ = 135, C₄₄ = 99.8.", "A polycrystal, by Hill's mean: bulk modulus 169 GPa, shear modulus 76.9 GPa, Young's modulus 200 GPa, Poisson's ratio 0.30."]}, "run_times": {"this_calculation": ["Our DFT code, BLYP relaxation in a fixed cell for the elastic constants, 3 runs (4 atoms, 21×21×21 k-mesh, spin-polarised, 1 step): 8 to 40 s each on 16 vCPUs (AMD EPYC), summing to 81 s."]}}